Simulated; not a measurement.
{"formula": "Fe3Si", "space_group": "Fm-3m", "property": "the elastic constants, and the bulk, shear and Young's moduli", "method": {"name": "small strains, starting from the crystal as relaxed in vdW-DF-cx", "program": "VASP 6.6.1", "run_in": "vdW-DF-cx", "as_run": ["VASP strained the relaxed crystal, in vdW-DF-cx."], "in_general": "The cell is strained slightly along each independent direction, its atoms are relaxed, and the elastic constants are read from the stresses, in the ground state's own method and magnetic order. The moduli are Hill's means for a dense polycrystal at 0 K. They say how a perfect crystal gives at first, and nothing of when it yields or breaks. Our DFT code, VASP or ABINIT gives the forces and stresses, and our own scripts fit the constants to them. Outside our DFT code they also relax the atoms, and they correct VASP's stress for its cutoff."}, "notes": ["VASP strained the relaxed crystal, in vdW-DF-cx."], "values": {"bulk_modulus_in_GPa": 233, "shear_modulus_in_GPa": 108, "Young's_modulus_in_GPa": 281}, "structure": {"cell": {"a": 5.547}, "sites": [["Fe", "4a", 0, 0, 0], ["Fe", "8c", 0.25, 0.25, 0.25], ["Si", "4b", 0.5, 0.5, 0.5]], "relaxed_in": "vdW-DF-cx", "starting_structure": "a measured one from the Crystallography Open Database"}, "notes_on_the_results": {"notes": ["Elastic constants in GPa (atoms relaxed under strains of about 2%): C₁₁ = 315, C₁₂ = 192, C₄₄ = 158.", "A polycrystal, by Hill's mean: bulk modulus 233 GPa, shear modulus 108 GPa, Young's modulus 281 GPa, Poisson's ratio 0.30."]}, "run_times": {"this_calculation": ["The learned potential PET-OMat, finite-difference Hessian to precondition DFT's relaxation, 3 runs (4 atoms): 1 to 11 s each on 4 vCPUs (AMD EPYC), summing to 23 s.", "VASP, vdW-DF-cx relaxation in a fixed cell for the elastic constants, 3 runs (4 atoms, 19×19×19 k-mesh, spin-polarised): from 2.0 min (1 step) to 23 min (3 steps) on 16 vCPUs (AMD EPYC), summing to 36 min.", "Together these used 9.5 vCPU-hours."]}}